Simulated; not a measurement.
{"fragment": "Mo(NH)(OH)Cl2", "formula": "MoH2NOCl2", "face": "β-Mo₂N(001)", "about": "Part of a network of reactions for the thermal atomic layer deposition of Mo2N on itself. The slab was cut from the crystal at rev-vdW-DF2's lattice (a = 4.244, c = 7.987 Å), and is 10.3 Å thick, with its lowest 67% of atoms held and Mo and N outermost. In rev-vdW-DF2 it had the lowest surface energy of 12 endings with the film's own formula, of 8 low-index faces that aren't polar, each in its smallest cell. In rev-vdW-DF2's tests of this slab with Cl, CO and an adatom, a finer k-mesh than the energies' moved an energy of adsorption by up to 0.03 eV (1.3%), a wider cell (where the site was the same) by 0.01 eV (0.4%), and more held layers by 0.01 eV (0.6%), where the percentages are of those energies' mean size. In rev-vdW-DF2 3.5% of the bulk crystal's phonon modes are imaginary, down to 125i cm⁻¹, so it may distort, though this slab didn't. By that functional's static energies this ending would take up more N wherever the film is stable, so a lone fragment here binds to a face that would probably be partly covered. Vibrations are taken on a rigid slab, so by the reduced mass the stretch of a bond to one of its N, other than H's, can be a quarter or more too low. The film is taken to be this form of the crystal, though it may grow in another, or be amorphous.", "method": "Plane-wave PAW DFT. rev-vdW-DF2 made the structures and vibrations, from starts that learned potentials proposed, and r²SCAN+rVV10, optB88-vdW and RPBE are single points on those structures. optB88-vdW is close kin to rev-vdW-DF2, so their agreement shows little, and RPBE has no dispersion, so it binds large fragments too weakly. A star marks what is adsorbed. Each fragment is alone in its cell on a clean face, where a film that grows is crowded and rough. Energies are electronic, with no zero-point energy unless they say so. The slab is Mo72N36, with its lowest 72 atoms held, in a cell of 1.08 nm² by 25 Å, with a dipole correction. Its k-mesh is 2×2 shifted for structures and 3×3 shifted for energies, which are extrapolated from a Gaussian smearing of 0.2 eV. Each energy had a search for lower electronic states. rev-vdW-DF2's also tested for a magnet, and the other methods have spin only where it found one. Free molecules and solids were relaxed in rev-vdW-DF2 too, in cells and meshes of their own, and each method has one cutoff for them and the slab. Atoms count as bonded within 1.22 times the sum of their covalent radii plus 0.1 Å, and hollows of different stacking aren't told apart. Wavenumbers are with the slab held still, so by the reduced mass the stretch of a bond to one of its atoms is too low, by up to about half where that atom is much the lighter.", "search": "The learned potential PET-MAD relaxed 112 starts, which were made by docking it at random sites. It then tried 96 changes to the lowest. Another learned potential relaxed 144 more starts. DFT relaxed 3 of the proposed structures.", "known_errors": ["Against 9 binding energies of H, O and small molecules on Ru, Rh and Ir, derived from measurements, the mean absolute error was 0.33 eV (29% of the mean size) in rev-vdW-DF2, 0.49 (43%) in r²SCAN+rVV10, 0.33 (29%) in optB88-vdW and 0.29 (25%) in RPBE. In rev-vdW-DF2, all of them were too strong. RPBE's error is mostly that of NH₃ and two alkanes, which it binds too weakly or not at all. In rev-vdW-DF2, 7 differences between them of over 0.2 eV (0.61 on average) were 25% off, and 100% had the right sign. So rev-vdW-DF2 missed our pass mark (0.2 eV and 25%, with differences under 50% off and 85% right in sign). Trends between faces are barely tested. No measured case had a halogen, a precursor or a large ligand, or was on Mo or a compound.", "In all 26 whole reactions that were checked against tabulated enthalpies (of metal halides, carbonyls and RuO₄), all four methods put the way from the gaseous precursor to the film too far uphill, by a mean 1.6 to 1.9 eV a molecule (47% to 57% of the mean size). Their spread doesn't show this error, and how it's shared among the steps is unknown.", "A random 75 early fragments were searched again, about three times as hard and from another seed. In rev-vdW-DF2 that found a state over 0.1 eV lower (3% of a mean formation energy) in 6 of them, by at most 0.8 eV. The larger ones among them had had about 50 to 65 starts on PET-MAD, where later ones have 112."], "first_starts_that_became_something_else_on_PET-MAD": {"Mo(NH)(OH)Cl* + Cl*": 31, "Mo(NH)(OH)* + 2 Cl*": 3}, "formation_energy_eV": {"reaction": "Mo(solid) + 2 HCl(g) + NH3(g) + H2O(g) → Mo(NH)(OH)Cl2* + 2.5 H2(g)", "rev-vdW-DF2": -5.14, "r²SCAN+rVV10": -5.53, "optB88-vdW": -5.43, "RPBE": -3.29, "range": "2.24 eV, 46% of their mean size (0.39 eV without RPBE)", "signs": "agree"}, "in_rev-vdW-DF2": {"bonded": "Mo to 4 Mo; Cl to 1 Mo (×2); N to 1 Mo; O to 1 Mo", "bonds_to_the_slab_Å": {"Mo1–Mo(s)": [2.81, 2.83, 2.83, 2.97], "Cl2–Mo(s)": [2.48], "Cl3–Mo(s)": [2.51], "N4–Mo(s)": [2.02], "O6–Mo(s)": [2.11]}, "own_bonds_Å": {"Mo1–Cl2": 2.45, "Mo1–Cl3": 2.48, "Mo1–N4": 1.87, "N4–H5": 1.03, "Mo1–O6": 2.07, "O6–H7": 0.98}, "bader_charge_e": -1.24, "bader_charges_e": {"Mo1": 1.25, "Cl2": -0.58, "Cl3": -0.6, "N4": -1.11, "H5": 0.38, "O6": -1.12, "H7": 0.56}, "work_function_eV": {"clean": 4.15, "with_it": 4.04}, "d_band_centre_of_the_bonded_atoms_when_clean_eV": -0.3, "largest_move_of_a_slab_atom_Å": 0.13, "wavenumbers_cm-1": "89 92 113 150 180 195 199 215 244 266 295 378 469 476 489 666 692 743 782 3373 3587", "poses_and_their_eV_above_it_on_the_structures_mesh": [["Mo to 4 Mo; Cl to 1 Mo (×2); N to 1 Mo; O to 1 Mo", 0.0], ["Mo to 4 Mo; Cl to 1 Mo (×2); N to 1 Mo; O to 1 Mo", 0.16], ["Mo to 4 Mo; Cl to 1 Mo (×2); N to 1 Mo; O to 1 Mo", 0.26]], "structure_Å": "Mo1 0.00 0.00 1.75; Cl2 -1.76 1.62 2.25; Cl3 -1.69 -1.74 2.27; N4 1.35 1.29 1.78; H5 1.87 1.77 2.52; O6 1.35 -1.56 1.92; H7 0.91 -2.37 2.24; Mo(s) 1.42 1.39 -0.24; Mo(s) -1.56 -1.57 -0.23; Mo(s) 1.36 -1.55 -0.19; Mo(s) -1.53 1.35 -0.21"}, "doubts": ["Some of these results are doubtful; see the notes after them."], "notes_on_the_results": {"doubts": ["It had the program's warning on its electronic state: density in vacuum."]}, "run_times": ["a search for a fragment's poses with the learned potential PET-MAD (115 atoms): 1,281 s on 16 vCPUs (Intel Xeon).", "relaxations with a learned potential, and not DFT (115 atoms): 23 s on one shared H100.", "rev-vdW-DF2 relaxation of a slab, 4 runs (108 to 115 atoms): 56 to 450 s each on 16 vCPUs (AMD EPYC, Intel Xeon).", "rev-vdW-DF2 single point on a slab, with a search for lower electronic states, 3 runs (108 to 115 atoms): 35 to 955 s each on 16 vCPUs (AMD EPYC, Intel Xeon).", "r²SCAN+rVV10 single point on a slab, with a search for lower electronic states, 2 runs (108 to 115 atoms): 314 to 332 s each on 16 vCPUs (AMD EPYC, Intel Xeon).", "optB88-vdW single point on a slab, with a search for lower electronic states, 2 runs (108 to 115 atoms): 203 to 247 s each on 16 vCPUs (Intel Xeon).", "RPBE single point on a slab, with a search for lower electronic states, 2 runs (108 to 115 atoms): 50 to 180 s each on 16 vCPUs (AMD EPYC, Intel Xeon).", "rev-vdW-DF2 force constants of an adsorbate by finite differences in the DFT code, 2 runs (115 atoms): 648 to 995 s each on 16 vCPUs (AMD EPYC, Intel Xeon)."]}